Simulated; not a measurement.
{"formula": "NaZnP", "space_group": "P4/nmm", "property": "refractive index and optical absorption", "method": {"name": "r²SCAN by independent particles, moved to HSE06's gap, without excitons, local fields, phonons or spin–orbit coupling", "program": "dft", "known_error": "In our tests on 54 crystals with direct gaps over 1.2 eV, it missed the refractive index measured below the gap by 3% on average, while Abbe numbers were about a quarter too high, and absorption near the edge was often only half the measured."}, "notes": ["The onsets share the error of HSE06's gap. In our tests on 150 semiconductors to which it gave 1 to 4 eV, HSE06 missed the measured gap by 0.3 eV on average, and was up to about 1 eV too narrow in ionic ones.", "The remaining notes are on the crystal's structure and ground state.", "A real form can lie above another if it is made at high pressure or temperature. DFT can also misrank two forms, as r²SCAN puts rutile above anatase, and hcp Co above bcc.", "The gap in r²SCAN is typically 20 to 30% too narrow, by our tests."], "caution": "Some of these results are doubtful; see the notes after them.", "structure": {"origin_choice": 2, "cell": {"a": 4.03, "c": 6.864}, "sites": [["Na", "2c", 0.25, 0.25, 0.3552], ["Zn", "2a", 0.75, 0.25, 0], ["P", "2c", 0.25, 0.25, 0.7886]], "relaxed_in": "r²SCAN", "starting_structure": "a calculated one from the Materials Project"}, "values": {"refractive_index_at_long_wavelengths": 2.79, "electronic_permittivity": 7.77, "refractive_index_at_589_nm": 3.1, "refractive_index_at_589_nm_by_polarisation": {"across c": 3.18, "along c": 2.94}, "birefringence_at_long_wavelengths": 0.146, "birefringence_at_589_nm": 0.241, "abbe_number": null, "onset_of_direct_absorption_at_1_per_μm_eV": 2.29, "onset_above_band_gap_eV": 0.53, "onset_of_direct_absorption_at_10_per_μm_eV": 3.2, "direct_absorption_at_589_nm_per_μm": 0.0091, "efficiency_of_an_ideal_solar_cell_0.5_μm_thick_by_direct_absorption_percent": 11.7}, "ground_state": {"method": "r²SCAN", "program": "dft", "energy_above_hull_meV_per_atom": 21, "magnetic_order": "none"}, "notes_on_the_results": {"notes": ["Every transition is moved up by 0.55 eV, which makes the least direct gap 1.77 eV, as in HSE06. That is also its band gap.", "The transition across r²SCAN's least direct gap, at Γ, is forbidden or nearly so: its Kane energy 2|p|²/m is under 0.01 eV. The first transition at that point whose mean Kane energy is 1 eV or more lies 0.48 eV higher.", "Direct absorption that is under 1 per μm, but can still matter in a thick piece, begins at the least direct gap of 1.77 eV.", "Some polarisation reaches 1 per μm at 2.27 eV, and at 2.75 eV all of them do, a spread of 0.48 eV. By axis, it is first reached at 2.27 eV across c and 2.75 eV along c.", "Up to 9 eV, the mean ε₂, smoothed, has peaks of 17 at 4.5 eV and 18 at 5.0 eV.", "Light of 589 nm lies above the direct gap, so the index there is the real part of a complex one, which we haven't tested and which can change fast with the wavelength. The mean index rises by 0.2877 from 656 to 486 nm, for an Abbe number of 7.3, which doesn't count, since the crystal absorbs at or near those wavelengths.", "Sunlight (AM1.5G) offers 20.6 mA/cm² above the band gap of 1.77 eV, of which a film 500 nm thick on a mirror, with no reflection at its front, absorbs 8.8. With only the radiative loss of a perfect absorber with that gap, a film's efficiency would be 11.7%.", "The remaining notes are on the crystal's structure and ground state.", "The crystal lies 21 meV per atom above another structure of this formula, one built by analogy with a form of KZnP, in space group P6_3/mmc."]}, "run_times": {"this_property": ["HSE06 single point with band energies (6 atoms, 128 k-points, bands at 3 k-points): 14 s on 16 vCPUs (AMD EPYC).", "r²SCAN single point with independent-particle optics, 2 runs (6 atoms, 150 k-points): 5 s (1 k-point for the optics, 9 empty bands) and 26 s (23 empty bands) on 4 vCPUs (AMD EPYC).", "Together these used 5.8 vCPU-minutes."]}}